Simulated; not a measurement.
{"material": "amorphous Si₇₅B₂₅ oxynitride with 51% N", "nominal_atomic_percent": {"B": 10.02, "N": 30.55, "O": 29.35, "Si": 30.07}, "how_its_cells_were_made": "The learned potential PET-MAD-S 1.6 cooled 6 melts of about 99 atoms (starting temperature 3700 to 4400 K) at 100 to 120 K/ps, with its pressure corrected to DFT's, to 45% of their starting temperature, and then to 300 K in a few ps. VASP, in r²SCAN+rVV10 without spin, then relaxed each glass's atoms and volume at 0 K. Springs kept the hot anions from pairing. So fast a quench leaves more disorder than a real glass has, and the composition may really crystallise or unmix.", "caution": "Some of these results are doubtful; see the notes after them.", "cell": "Number 5 of 6. One cell's values scatter about the glass's.", "atoms_in_the_cell": {"B": 9, "N": 31, "O": 29, "Si": 31}, "structure": {"method": "A learned potential's quench, last relaxed in r²SCAN+rVV10 by our DFT code.", "cubic_cell_side_angstrom": 10.667, "positions_angstrom": {"B": [[4.67, 7.13, 0.07], [0.96, 3.95, 5.2], [8.87, 9.08, 4.28], [2.91, 5.58, 10.61], [3.66, 0.8, 1.29], [6.88, 7.63, 10.28], [6.53, 9.63, 8.32], [9.51, 5.71, 7.95], [3.03, 3.51, 1.19]], "N": [[7.02, 1.61, 5.89], [7.14, 0.85, 3.1], [1.1, 2.06, 3.08], [4.12, 6.06, 9.97], [0.68, 4.61, 3.96], [8.74, 6.44, 7.05], [2.52, 9.88, 7.25], [9.15, 9.21, 2.83], [9.89, 7.73, 0.24], [6.61, 9.06, 9.88], [4.86, 8.69, 5.65], [7.07, 0.39, 8.58], [3.25, 7.58, 7.74], [3.94, 8.39, 0.2], [7.06, 8.66, 7.35], [3.61, 2.22, 1.04], [9.56, 10.26, 9.59], [1.31, 8.82, 1.69], [4.78, 3.45, 6.25], [6.01, 7.01, 0.58], [7.63, 9.69, 4.8], [1.48, 8.84, 9.7], [7.76, 0.25, 0.86], [0.09, 8.28, 7.8], [10.22, 5.49, 9.0], [4.59, 0.38, 0.16], [8.75, 2.77, 2.02], [9.35, 1.6, 7.62], [7.83, 6.95, 9.49], [3.39, 4.79, 7.71], [9.51, 1.14, 4.8]], "O": [[2.26, 3.82, 5.56], [2.7, 4.08, 2.37], [3.76, 6.11, 5.2], [3.19, 10.62, 2.27], [4.96, 9.67, 8.35], [1.01, 1.16, 6.24], [3.16, 1.86, 7.67], [9.78, 2.4, 10.16], [2.07, 6.5, 0.51], [0.4, 3.96, 1.25], [6.87, 7.09, 5.2], [4.76, 7.22, 3.11], [7.12, 3.24, 7.62], [0.95, 10.22, 3.89], [8.85, 4.96, 0.49], [0.43, 6.58, 5.64], [7.07, 6.12, 2.85], [5.76, 6.37, 7.81], [6.57, 8.84, 2.33], [2.77, 8.48, 4.01], [2.83, 4.22, 0.03], [1.05, 0.98, 8.83], [10.6, 3.47, 6.0], [9.0, 5.7, 4.48], [6.31, 2.48, 0.74], [6.88, 4.39, 5.01], [4.92, 2.84, 9.2], [9.65, 8.47, 5.2], [10.56, 6.94, 2.85]], "Si": [[7.51, 1.81, 1.68], [10.35, 8.21, 1.89], [7.78, 0.76, 4.65], [6.44, 3.26, 6.08], [7.29, 7.02, 7.87], [6.13, 7.29, 2.25], [7.64, 1.65, 7.53], [10.22, 1.9, 6.2], [0.2, 0.98, 3.77], [4.08, 3.18, 7.85], [7.64, 10.04, 2.32], [4.16, 6.18, 8.29], [1.97, 0.82, 7.49], [3.98, 9.0, 7.1], [4.96, 2.08, 10.63], [2.13, 9.59, 2.97], [7.88, 10.41, 9.98], [7.44, 5.78, 4.39], [1.14, 3.65, 2.65], [6.61, 8.63, 5.69], [1.8, 8.51, 8.06], [10.53, 6.02, 4.17], [9.57, 3.49, 0.8], [10.14, 1.21, 9.13], [4.9, 9.6, 10.16], [4.03, 7.59, 4.5], [10.43, 8.78, 9.54], [10.04, 7.53, 6.45], [9.26, 6.2, 10.22], [2.2, 8.15, 0.38], [3.56, 4.67, 5.97]]}}, "density": {"method": "The volume that VASP's r²SCAN+rVV10 gave after the learned potential's quench.", "known_error": "It was 4% from the measured density (root mean square) in 45 oxide glasses and dense films.", "g_per_cm3": 2.55}, "thermal_conductivity": {"method": "Calculated by the harmonic theory of Allen and Feldman, in r²SCAN+rVV10 without spin, by our plane-wave PAW DFT code. That relaxed the cell's atoms again at its volume, to 0.003 eV/Å, and found its force constants by perturbation theory, at 500 eV and Γ. They were interpolated to 4×4×4 wavevectors, with the long-ranged forces of the Born charges. A mode's diffusivity sums its couplings to the others by the heat flux, and we gave that sum's delta function a Gaussian's standard deviation of 1.8 meV, which is four spacings of the lower half of the modes. The modes have Bose–Einstein statistics, and the structure is frozen at every temperature. Anharmonicity, the long free paths of sound waves, any electrons' heat and a film's interfaces are left out.", "known_error": "It usually reads low, and it failed its check on films. For about 55 bulk oxide glasses at room temperature, it gave a median 0.8 of the measured value, and 0.65 to 1.1 for eight in ten. About a quarter of those were measured as diffusivities, which we multiplied by our own heat capacities. For 19 oxide and nitride films the median was 0.8 too, but that range was 0.5 to 1.6, and it predicted the changes between one laboratory's films no better than assuming none. In–Zn and In–Ga–Zn oxides read 0.45 to 0.75, and no oxide of Hf or Zr could be checked. Other temperatures are nearly unchecked, and the cold values can be much lower still, as Si₃N₄'s was at 100 K.", "at_300_k_w_per_m_k": 1.11, "along_x_y_and_z_at_300_k_w_per_m_k": [1.07, 1.13, 1.14], "by_temperature_w_per_m_k": {"100 K": 0.457, "150 K": 0.696, "200 K": 0.876, "250 K": 1.01, "300 K": 1.11, "400 K": 1.25, "500 K": 1.34, "600 K": 1.4}}, "dielectric_response": {"method": "Perturbation theory in r²SCAN+rVV10 by our DFT code, on a shifted 2×2×2 mesh, with the ions' part from the harmonic modes at Γ. One soft mode can dominate that part in a cell.", "known_error": "These weren't themselves checked against measurements. In 356 oxide cells both constants were a median 2% above those of a method in VASP, whose static constant erred by about 25% against measured oxides. That one was 1.6 to 1.8 times too high for five of nine films with much La or Zr, and only 0.4 to 0.6 of the four highest measured constants, those of Nb₂O₅, SrTa₂O₆, LaLuO₃ and a bismuth borate.", "electronic_dielectric_constant": 3.03, "static_dielectric_constant": 5.74, "mean_born_charges_e": {"B": 2.11, "N": -2.12, "O": -1.86, "Si": 3.25}}, "notes_on_the_results": {"caution": ["In this cell, as last relaxed in r²SCAN+rVV10 by our DFT code, boron has only two neighbours within 2 Å at 1 of 9 sites. The learned potential's fast quench often leaves such atoms, which a real glass needn't have. In r²SCAN+rVV10, cells with them typically have a harmonic mode at 1,800 to 2,100 cm⁻¹, which cells without them lack."]}, "run_times": ["r²SCAN+rVV10 relaxation, perturbation theory with a field and Allen–Feldman sums in our DFT code (100 atoms): 347 s on 16 vCPUs (AMD EPYC)."]}